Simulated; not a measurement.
{"formula": "Er", "space_group": "P6_3/mmc", "property": "dilute substitutional solute", "of": {"solute": "Mn"}, "method": {"name": "r²SCAN supercell, relaxed in a fixed cell and corrected for its strain", "program": "our DFT code", "known_error": "In pure non-magnetic metals, plain r²SCAN missed 22 measured heats of solution by 0.13 eV on average and up to 0.5, 32 changes of volume by 0.6 Å³ and up to 3.8, with transition metals' the worst, and 18 bindings with a vacancy by 0.07 eV and up to 0.2, and all three heats at saturation were 0.3 to 0.7 eV too high; no magnet was checked in this functional."}, "notes": ["One atom of Mn took the place of one of Er in a ferromagnetic supercell of 48 atoms that repeats every 11.4 Å, and the atoms were relaxed in the fixed cell.", "The remaining notes are on the crystal's structure and ground state.", "Er is calculated as trivalent, with its 4f electrons held in the core, so their moment and levels are left out. Its PAW file is pslibrary's, regenerated with an added f projector that was set by agreement with VASP.", "r²SCAN can give a metal moments that are too large, or that the real one lacks, and can choose the wrong order."], "structure": {"cell": {"a": 3.553, "c": 5.693}, "sites": [["Er", "2c", "1/3", "2/3", 0.25]], "relaxed_in": "r²SCAN", "starting_structure": "a measured one from the Crystallography Open Database"}, "values": {"replaces": "Er", "heat_of_solution_from_its_element_eV": 0.59, "heat_of_solution_at_saturation_eV": 0.76, "change_of_volume_Å3_per_solute_atom": -16.3, "solute_moment_μB": -4.4}, "ground_state": {"method": "r²SCAN", "program": "our DFT code", "energy_above_hull_meV_per_atom": 0, "magnetic_order_without_4f_moments": "ferromagnetic"}, "notes_on_the_results": {"notes": ["Its heat of solution is 0.59 eV, counted from antiferromagnetic δ-Mn (space group Im-3m, lower in r²SCAN than its usual form). At saturation the heat is 0.76 eV, with a chemical potential, counted from the element at 0 K, of −0.17 eV for Mn, in equilibrium with solid ErMn₂ from the Materials Project. The higher the heat at saturation, the less dissolves.", "Relaxing moves the nearest atoms: 12 Er by 0.07 Å inwards on average. The Mn stays on the site, and as nearest neighbours has 12 Er at 3.42 to 3.51 Å. By the cell's stress and the host's bulk modulus, each atom of Mn would shrink the crystal by 16.3 Å³, or 52% of a mean atom's volume. For the fixed cell's strain, 0.02 eV has been taken off its energy there. The Mn has a moment of 4.37 μB, against the host's. It changes the crystal's net moment by −5.06 μB.", "No site between the atoms was calculated. The cell was relaxed again after the Mn had been pushed 0.3 Å off its place, so that no symmetry could hold it. That gained no more than 0.02 eV. A lower form may still have been missed. Zero-point motion and the entropy of vibrations are left out. The 4f electrons of Er are held in the core, so their moments are left out, and their number can't change."]}, "run_times": {"this_property": ["Choice of a supercell: 4 s on 16 vCPUs (AMD EPYC).", "Our DFT code, r²SCAN single point, 3 runs (2 atoms, 3,000 k-points, spin-polarised): 26 to 28 s each on 4 vCPUs (Intel Xeon), summing to 81 s.", "Our DFT code, r²SCAN single point, 3 runs (48 atoms, spin-polarised): from 4.7 min (3×3×3 k-mesh) to 9.2 min (5×5×5 k-mesh) on 16 vCPUs (Intel Xeon), summing to 19 min.", "Our DFT code, r²SCAN relaxation in a fixed cell, 3 runs (48 atoms, 3×3×3 k-mesh, spin-polarised): from 3.1 min (4 steps) to 9.8 min (5 steps) on 16 vCPUs (Intel Xeon), summing to 18 min.", "Together these used 10 vCPU-hours.", "Its runs, timed or not, include those on the perfect crystal, but not any shared ones behind its elements' energies and its competing phases."]}}